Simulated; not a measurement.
{"formula": "Ag2Al", "space_group": "P2_1/m", "property": "electric field gradients and quadrupole couplings", "method": {"name": "r²SCAN", "program": "dft", "known_error": "In our tests on 74 crystals, 83 quadrupole couplings of various elements lay typically 10% from the measured ones, and within 25% four times in five, though small ones can be far off."}, "notes": ["The gradients are for atoms at rest. Vzz is the tensor's principal value of largest size. A coupling is the size of eQVzz/h, for the isotope's tabulated quadrupole moment Q (Stone, IAEA, INDC(NDS)-0833, 2021). A site's number counts its element's sites in the structure's order."], "caution": "Some of these results are doubtful; see the notes after them.", "structure": {"cell": {"a": 4.791, "b": 3.002, "c": 7.223, "beta": 106.97}, "sites": [["Ag", "2e", 0.0298, 0.25, 0.3383], ["Ag", "2e", 0.2562, 0.25, 0.0074], ["Al", "2e", 0.482, 0.25, 0.6716]], "relaxed_in": "r²SCAN", "starting_structure": "a calculated one from the Alexandria database"}, "values": {"sites": {"Ag1": {"Vzz_1e21_V_per_m2": -1.88, "asymmetry": 0.18}, "Ag2": {"Vzz_1e21_V_per_m2": 2.51, "asymmetry": 0.1}, "Al": {"Vzz_1e21_V_per_m2": -0.85, "asymmetry": 0.55, "Vzz_axis": "at 19° to its shortest bond (to Ag)", "isotope": "27Al", "quadrupole_coupling_size_MHz": 3.0, "highest_NQR_line_MHz": 0.855}}}, "ground_state": {"method": "r²SCAN", "program": "dft", "energy_above_hull_meV_per_atom": 11, "magnetic_order": "none"}, "notes_on_the_results": {"notes": ["By Löwdin's projections, Al's p orbital along the axis of Vzz holds 0.97 electrons, and the two across it 0.81 each on average. These counts move charge from anions to cations, so they compare only between sites with like neighbours, and to about 0.03 electron. In our tests an imbalance of under 0.2 electron followed the gradient poorly.", "At Ag1 and Ag2, a coarser mesh of k-points may change the gradient by up to a quarter, or by 0.04 × 10²¹ V/m² where it is small.", "The remaining notes are on the crystal's structure and ground state.", "Another structure of this formula, one built by analogy with a form of Ag₂Ga, in space group P-62m, lies 9 meV per atom below the crystal."]}, "run_times": {"this_property": ["r²SCAN single point with electric field gradients, 2 runs (6 atoms): 9 s (1,848 k-points) and 21 s (3,876 k-points) on 16 vCPUs (AMD EPYC).", "r²SCAN single point (6 atoms, 880 k-points): 22 s on 4 vCPUs (AMD EPYC).", "Together these used 9.5 vCPU-minutes."]}}